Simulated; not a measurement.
{"subject": "A step of wet etching: the Si–N bond of Si(OH)₃–NHSiF₃, attacked in water by water, with 3 further water molecules", "context": "The cluster is a free molecule that stands for one site of silicon nitride, with no lattice to hold it. The etchant is met in rinses and every aqueous bath. Clusters and etchants are crossed systematically, so this needn't be a workable etch, and one step's rate isn't a film's etch rate.", "cluster_smiles": "O[Si:1](O)(O)[NH:2][Si](F)(F)F", "etchant_smiles": "[OH2:3]", "numbered_atoms": "1 is the centre, 2 leaves it, and 3 or an atom like it attacks. Protons on N, O, S and halogens are free to move, so the names are of the starting forms.", "total_charge": 0, "method": {"search": "A learned potential (OrbMol-v2), with a correction for the solvent that we fitted to DFT, searched at random for the complexes, intermediates and saddles, with protons passing directly or by way of the other molecules. It kept only paths on which the named etchant breaks the named bond, though a water may bind the centre too, and which leave the cluster's other bonds whole. So an attack by another of the molecules, on another bond or on a capping group may be faster. Most of that search ran on a quicker network that we taught to copy the potential, which then refined the lowest. All structures are closed shells, so no path by way of radicals, or of the solid's own electrons and holes, was searched.", "structures_and_vibrations": "B3LYP-D4 in PySCF, in a C-PCM continuum of water with SMD's radii (but at least 2 Å for metals), then converged the lowest candidates, followed each saddle downhill to both its ends by relaxations in short steps, and gave the vibrations, by differences of its forces. Its basis is def2-SVP on H to F, and def2-TZVP on heavier atoms without the main groups' f functions, with diffuse functions on N, chalcogens and halogens. Every structure, vibration and energy here is from DFT or beyond. ", "energies": "Final energies are single points by PySCF, in the def2-TZVPD basis with density fitting, in SMD's continuum of water at 25 °C, with SMD18's radii for Br and I and at least 2 Å for each metal. Elements past Kr have def2's scalar-relativistic core potentials, and there is no other relativity, no spin–orbit coupling and no counterpoise correction. The second continuum is C-PCM, with 1.2 times the van der Waals radii (1.32 Å for H, and at least 2.4 Å for metals) and no surface tensions. The values in a vacuum are on the same structures. There most ions with two or more negative charges don't bind their last electrons, which only the basis holds in. CCSD(T) is a composite estimate of its basis limit in a vacuum, with ωB97M-V's solvation energy added: Hartree–Fock in quadruple zeta, MP2's correlation extrapolated from triple and quadruple zeta (both by PySCF), and Psi4's DLPNO-CCSD(T) less its local MP2 in triple zeta, with its normal cut-offs, but for a tight one on pairs and looser ones on triples. The bases are jun-cc-pV(n+d)Z for H, B to F and Al to Cl, cc-pwCVnZ for the d block, and aug-cc-pwCVnZ less its highest diffuse shell for the heavier p block, with core potentials from Cu on. The d block's outer cores and the heavier p block's d shells are correlated, and other cores are frozen. On 14 small reactions of ours, the local approximation was 0.014 eV (0.6% of their mean size) from canonical CCSD(T) on average, and at most 0.04 eV (3%), and bound every complex a little too weakly.", "charges_and_bond_orders": "Charges, Wiberg's bond orders (both in intrinsic atomic orbitals) and frontier levels are ωB97M-V's in SMD. Atoms are numbered by their lines in that point's own structure, and angles are in degrees.", "free_energies": "A free energy adds to each method's energy the zero-point and thermal terms of a rigid rotor and harmonic oscillator, with Grimme's free-rotor entropy for soft modes, at 1 mol/L. Each state is the lowest arrangement that was found for it, with no symmetry number or entropy of conformers, so values are for one bond. Changes of conformer and of hydrogen bonds, the moves of protons away from an intermediate's centre or within the reactants' and products' complexes, and a metal's uptake of water are all taken to be fast.", "barriers_and_rates": "The barrier is the largest rise in free energy along the path, from the separate reactants, their complex, or any intermediate that is reached before that rise's top. B3LYP-D4, with estimated thermal terms, judges which minima off the path are so reached. But where such a minimum seemed deep enough to raise the barrier, and its way in lay within about 30 kJ/mol of that top, ωB97M-V at 25 °C settles it for all methods. Every method's barrier is along the path that is lowest by ωB97M-V, which needn't be its own lowest. Rates are Eyring's, with no tunnelling or recrossing. The continuum is that of pure water at 25 °C at every temperature, which is a rough stand-in for a hot or concentrated bath, and its own entropy is counted in the energy. Bringing molecules together costs a gas's entropy here, so a barrier from the separate reactants probably grows too fast with temperature, by roughly 15 kJ/mol in 100 K, and these rates give no reliable activation energy."}, "known_errors": "These calculations missed their check against measurements, in every method. On 31 measured rates of molecules in water, ωB97M-V's barriers are 13 kJ/mol (17%) off on average, which is over a hundredfold in rate. It orders 49 of 53 clearly different pairs of molecules' rates rightly, but its differences are about as far off as the measured ones are large. Against 19 etch rates of Si, Ge and their compounds, each taken as one site's barrier, it's 27 kJ/mol (30%) off, and orders only 16 of 21 clear pairs rightly, so it doesn't predict selectivities. Its 22 activation energies are 30 kJ/mol (51%) too low on average. No molecule tested an oxidation, fluoride's attack on Si, or any bond of Si or Ge but Si–O, and nothing tested HfO₂, ZrO₂, a low-k film or any III–V compound but AlN. For Si–N bonds, ωB97M-V's barriers are 38 kJ/mol (40%) too low on average against six etch rates of silicon nitride, and they wrongly make it faster than silica in dilute HF. In our own tests, three new searches in place of the one, with an earlier and less thorough way of following them up, moved 102 barriers by 4 kJ/mol (6%) on average, 13 of them by over 10, and by at most 26. Converging and vibrating the structures again in a triple-zeta basis on every atom moved 21 smaller cases' barriers by 1.2 kJ/mol (1.4%) on average, and by at most 4. The forces leave out the grid's response. Adding it, on a finer grid, moved 34 structures' free energies by 0.3 kJ/mol on average (0.4% of a typical barrier), and by at most 3.", "separate_reactants": {"about": "The zero of every level is the cluster alone at 1 mol/L, and the etchant together with its waters at 13.8 mol/L, which is pure water's 55.3 shared among such clusters, each in the continuum.", "cluster": {"centre": "Si2", "centre's_charge": 1.94, "centre's_neighbours": [{"atoms": "Si2–N5", "group": "NH(Si), which leaves", "length_ang": 1.722, "bond_order": 0.71, "charge": -1.24, "hydrogen_bonds_accepted": 0}, {"atoms": "Si2–O1", "group": "OH", "length_ang": 1.631, "bond_order": 0.76, "charge": -0.91, "hydrogen_bonds_accepted": 0, "angle_from_the_leaving_atom": 108}, {"atoms": "Si2–O3", "group": "OH", "length_ang": 1.636, "bond_order": 0.76, "charge": -0.91, "hydrogen_bonds_accepted": 0, "angle_from_the_leaving_atom": 115}, {"atoms": "Si2–O4", "group": "OH", "length_ang": 1.636, "bond_order": 0.74, "charge": -0.91, "hydrogen_bonds_accepted": 0, "angle_from_the_leaving_atom": 101}], "highest_filled_eV": -10.99, "lowest_empty_eV": 0.519}, "etchant_with_its_waters": {"molecules": "4 H₂O", "highest_filled_eV": -11.552}}, "mechanism": "associative: the centre takes a new group, and the bond breaks afterwards", "lowest_path_found": [{"point": "the reactants' complex", "molecules": "Si₂H₄NO₃F₃ + 4 H₂O", "free_energy_at_25_C_kJ_per_mol": {"ωB97M-V": 9.3, "PBE0-D3(BJ)": 5.2, "r²SCAN-D4": 3.7, "LC-ωPBE-D3(BJ)": 10.2, "ωB97M-V in C-PCM": 12.4}, "energy_without_thermal_terms_by_ωB97M-V_kJ_per_mol": -43.4, "centre": "Si2", "centre's_charge": 1.91, "centre's_neighbours": [{"atoms": "Si2–N5", "group": "NH(Si), which leaves", "length_ang": 1.741, "bond_order": 0.68, "charge": -1.24, "hydrogen_bonds_accepted": 0}, {"atoms": "Si2–O1", "group": "OH", "length_ang": 1.643, "bond_order": 0.71, "charge": -0.91, "hydrogen_bonds_accepted": 1, "angle_from_the_leaving_atom": 104}, {"atoms": "Si2–O3", "group": "OH", "length_ang": 1.622, "bond_order": 0.8, "charge": -0.93, "hydrogen_bonds_accepted": 0, "angle_from_the_leaving_atom": 112}, {"atoms": "Si2–O4", "group": "OH", "length_ang": 1.626, "bond_order": 0.79, "charge": -0.93, "hydrogen_bonds_accepted": 0, "angle_from_the_leaving_atom": 111}]}, {"point": "saddle 1", "what": "Between the two ends of its descents, Si2–O11 forms, H21 moves from O11 to O12 and H22 moves from O12 to O13.", "unstable_mode_per_cm": "654i", "that_mode_mostly_changes": ["O13–H22", "O12–H22"], "free_energy_at_25_C_kJ_per_mol": {"ωB97M-V": 81.2, "PBE0-D3(BJ)": 75.2, "r²SCAN-D4": 65.6, "LC-ωPBE-D3(BJ)": 78.7, "ωB97M-V in C-PCM": 88.2}, "energy_without_thermal_terms_by_ωB97M-V_kJ_per_mol": 20.6, "note": "By ωB97M-V, with the thermal terms, it lies under a neighbouring minimum, and so is no barrier from that side.", "centre": "Si2", "centre's_charge": 1.84, "centre's_neighbours": [{"atoms": "Si2–N5", "group": "NH(Si), which leaves", "length_ang": 1.832, "bond_order": 0.57, "charge": -1.22, "hydrogen_bonds_accepted": 0}, {"atoms": "Si2–O1", "group": "OH", "length_ang": 1.682, "bond_order": 0.7, "charge": -0.92, "hydrogen_bonds_accepted": 0, "angle_from_the_leaving_atom": 96}, {"atoms": "Si2–O3", "group": "OH", "length_ang": 1.705, "bond_order": 0.65, "charge": -0.89, "hydrogen_bonds_accepted": 1, "angle_from_the_leaving_atom": 90}, {"atoms": "Si2–O4", "group": "OH", "length_ang": 1.712, "bond_order": 0.62, "charge": -0.88, "hydrogen_bonds_accepted": 1, "angle_from_the_leaving_atom": 86}, {"atoms": "Si2–O11", "group": "OH", "length_ang": 1.803, "bond_order": 0.53, "charge": -0.87, "hydrogen_bonds_accepted": 1, "angle_from_the_leaving_atom": 173}], "other_changing_bonds": [{"atoms": "O11–H21", "length_ang": 1.521, "bond_order": 0.2}, {"atoms": "O12–H21", "length_ang": 1.038, "bond_order": 0.64}, {"atoms": "O12–H22", "length_ang": 1.199, "bond_order": 0.43}, {"atoms": "O13–H22", "length_ang": 1.228, "bond_order": 0.41}]}, {"point": "intermediate 1", "what": "an adduct", "molecules": "Si₂H₅NO₄F₃⁻ + H₃O⁺ + 2 H₂O", "free_energy_at_25_C_kJ_per_mol": {"ωB97M-V": 81.5, "PBE0-D3(BJ)": 76.2, "r²SCAN-D4": 68.5, "LC-ωPBE-D3(BJ)": 80.9, "ωB97M-V in C-PCM": 88.0}, "energy_without_thermal_terms_by_ωB97M-V_kJ_per_mol": 14.6, "centre": "Si2", "centre's_charge": 1.84, "centre's_neighbours": [{"atoms": "Si2–N5", "group": "NH(Si), which leaves", "length_ang": 1.853, "bond_order": 0.56, "charge": -1.22, "hydrogen_bonds_accepted": 0}, {"atoms": "Si2–O1", "group": "OH", "length_ang": 1.707, "bond_order": 0.63, "charge": -0.88, "hydrogen_bonds_accepted": 1, "angle_from_the_leaving_atom": 86}, {"atoms": "Si2–O3", "group": "OH", "length_ang": 1.688, "bond_order": 0.7, "charge": -0.92, "hydrogen_bonds_accepted": 0, "angle_from_the_leaving_atom": 93}, {"atoms": "Si2–O4", "group": "OH", "length_ang": 1.766, "bond_order": 0.56, "charge": -0.89, "hydrogen_bonds_accepted": 1, "angle_from_the_leaving_atom": 175}, {"atoms": "Si2–O11", "group": "OH", "length_ang": 1.72, "bond_order": 0.61, "charge": -0.86, "hydrogen_bonds_accepted": 1, "angle_from_the_leaving_atom": 92}], "imaginary_modes_counted_as_real_per_cm": ["9i"]}, {"point": "saddle 2", "what": "Between the two ends of its descents, Si2–N5 breaks and H19 moves from O10 to N5.", "unstable_mode_per_cm": "661i", "that_mode_mostly_changes": ["N5–H19", "O10–H19"], "free_energy_at_25_C_kJ_per_mol": {"ωB97M-V": 86.7, "PBE0-D3(BJ)": 80.2, "r²SCAN-D4": 70.1, "LC-ωPBE-D3(BJ)": 85.3, "ωB97M-V in C-PCM": 94.4}, "energy_without_thermal_terms_by_ωB97M-V_kJ_per_mol": 25.5, "centre": "Si2", "centre's_charge": 1.85, "centre's_neighbours": [{"atoms": "Si2–N5", "group": "NH(Si), which leaves", "length_ang": 1.977, "bond_order": 0.44, "charge": -1.12, "hydrogen_bonds_accepted": 1}, {"atoms": "Si2–O1", "group": "OH", "length_ang": 1.679, "bond_order": 0.7, "charge": -0.92, "hydrogen_bonds_accepted": 0, "angle_from_the_leaving_atom": 92}, {"atoms": "Si2–O3", "group": "OH", "length_ang": 1.69, "bond_order": 0.67, "charge": -0.88, "hydrogen_bonds_accepted": 1, "angle_from_the_leaving_atom": 88}, {"atoms": "Si2–O4", "group": "OH", "length_ang": 1.7, "bond_order": 0.64, "charge": -0.88, "hydrogen_bonds_accepted": 1, "angle_from_the_leaving_atom": 83}, {"atoms": "Si2–O11", "group": "OH", "length_ang": 1.732, "bond_order": 0.62, "charge": -0.95, "hydrogen_bonds_accepted": 0, "angle_from_the_leaving_atom": 173}], "other_changing_bonds": [{"atoms": "N5–H19", "length_ang": 1.386, "bond_order": 0.34}, {"atoms": "O10–H19", "length_ang": 1.155, "bond_order": 0.49}]}, {"point": "the products' complex", "molecules": "SiH₄O₄ + SiH₂NF₃ + 3 H₂O", "free_energy_at_25_C_kJ_per_mol": {"ωB97M-V": -14.1, "PBE0-D3(BJ)": -17.9, "r²SCAN-D4": -21.8, "LC-ωPBE-D3(BJ)": -11.7, "ωB97M-V in C-PCM": -11.0}, "energy_without_thermal_terms_by_ωB97M-V_kJ_per_mol": -65.5, "centre": "Si2", "centre's_charge": 1.94, "centre's_neighbours": [{"atoms": "Si2–N5", "group": "NH₂(Si), which leaves", "length_ang": 3.733, "bond_order": 0, "charge": -1.06, "hydrogen_bonds_accepted": 1}, {"atoms": "Si2–O1", "group": "OH", "length_ang": 1.637, "bond_order": 0.75, "charge": -0.92, "hydrogen_bonds_accepted": 0}, {"atoms": "Si2–O3", "group": "OH", "length_ang": 1.631, "bond_order": 0.77, "charge": -0.94, "hydrogen_bonds_accepted": 0}, {"atoms": "Si2–O4", "group": "OH", "length_ang": 1.635, "bond_order": 0.75, "charge": -0.93, "hydrogen_bonds_accepted": 0}, {"atoms": "Si2–O13", "group": "OH", "length_ang": 1.641, "bond_order": 0.73, "charge": -0.91, "hydrogen_bonds_accepted": 1}]}], "barrier": {"at_25_C_kJ_per_mol": {"ωB97M-V": 86.7, "PBE0-D3(BJ)": 80.2, "r²SCAN-D4": 70.1, "LC-ωPBE-D3(BJ)": 85.3, "ωB97M-V in C-PCM": 94.4}, "range_over_the_methods_kJ_per_mol": 24.3, "that_range_as_percent_of_ωB97M-V's_barrier": 28, "by_ωB97M-V_it_runs": "from the separate reactants to saddle 2", "its_parts_by_ωB97M-V_kJ_per_mol": {"energy_in_a_vacuum": 19.7, "the_continuum": 5.9, "zero_point_energy": 8.4, "thermal_enthalpy": -6.2, "minus_T_times_entropy": 59.0}, "the_same_rise_by_the_structures'_B3LYP-D4_kJ_per_mol": 89.9}, "rates": [{"celsius": 25, "barrier_by_ωB97M-V_kJ_per_mol": 86.7, "log10_of_the_rate_per_second_in_pure_water": {"ωB97M-V": -2.4, "PBE0-D3(BJ)": -1.3, "r²SCAN-D4": 0.5, "LC-ωPBE-D3(BJ)": -2.1, "ωB97M-V in C-PCM": -3.7}}, {"celsius": 80, "barrier_by_ωB97M-V_kJ_per_mol": 97.9, "log10_of_the_rate_per_second_in_pure_water": {"ωB97M-V": -1.6, "PBE0-D3(BJ)": -0.6, "r²SCAN-D4": 0.8, "LC-ωPBE-D3(BJ)": -1.4, "ωB97M-V in C-PCM": -2.7}}, {"celsius": 160, "barrier_by_ωB97M-V_kJ_per_mol": 114.4, "log10_of_the_rate_per_second_in_pure_water": {"ωB97M-V": -0.8, "PBE0-D3(BJ)": 0.0, "r²SCAN-D4": 1.2, "LC-ωPBE-D3(BJ)": -0.7, "ωB97M-V in C-PCM": -1.8}}], "net_reaction": {"about": "That bond's reaction with the neutral reagent, between separate molecules in the continuum with no explicit water, each at 1 mol/L but for water, which is pure. Against eight measured equilibria, ωB97M-V's net reactions are 28 kJ/mol (109%) too favourable for the four in which HF replaces a borate's OH, and 6 (47%) off on average for the rest.", "smiles": "O + O[Si](O)(O)N[Si](F)(F)F >> N[Si](F)(F)F + O[Si](O)(O)O", "free_energy_at_25_C_kJ_per_mol": {"ωB97M-V": -44.6, "PBE0-D3(BJ)": -42.9, "r²SCAN-D4": -46.8, "LC-ωPBE-D3(BJ)": -42.2, "CCSD(T)": -44.0, "ωB97M-V in C-PCM": -47.5}, "energy_without_thermal_terms_by_ωB97M-V_kJ_per_mol": -26.2}, "other_saddles_or_held_points": {"about": "These are the structures' own B3LYP-D4 energies, with no thermal terms, above the reactants' complex. None is on the paths above.", "list": [{"between": ["the reactants' complex", "an adduct"], "is_a_saddle": true, "energy_kJ_per_mol": 44.7, "changing_bonds_ang": ["Si–O 2.30"]}, {"between": ["the products' complex", "an adduct"], "is_a_saddle": true, "energy_kJ_per_mol": 49.0, "changing_bonds_ang": ["Si–N 2.28"]}, {"between": ["the products' complex", "an adduct"], "is_a_saddle": true, "energy_kJ_per_mol": 99.2, "changing_bonds_ang": ["Si–N 1.93", "N–H 1.71", "O–H 1.02", "O–H 1.16", "O–H 1.26", "O–H 1.62"]}]}, "starts_in_the_search": 9712, "series": ["Si(OH)₃ bound to N, in which what changes is the group that leaves", "Si(OH)₃–NHSiF₃ with each etchant"], "structures_ang": {"the separate cluster": ["O -2.214 -0.856 0.028", "Si -0.691 -0.526 0.511", "O -0.773 -0.375 2.138", "O 0.440 -1.610 0.039", "N -0.177 0.887 -0.328", "Si 1.222 1.124 -1.213", "F 1.352 0.213 -2.513", "F 2.561 0.841 -0.400", "F 1.304 2.630 -1.719", "H -2.801 -1.369 0.605", "H 0.039 -0.198 2.639", "H 0.555 -2.449 0.509", "H -0.816 1.686 -0.296"], "the reactants' complex": ["O -0.503 0.776 -0.265", "Si 0.904 0.190 -0.880", "O 0.746 -0.091 -2.470", "O 2.159 1.214 -0.738", "N 1.182 -1.276 0.016", "Si 0.248 -1.956 1.218", "F 0.920 -3.289 1.771", "F 0.022 -1.014 2.486", "F -1.228 -2.358 0.773", "O 2.456 1.964 1.835", "O -0.329 2.075 2.094", "O -1.334 -1.694 -3.034", "O -2.868 -0.318 -1.215", "H -0.498 1.284 0.588", "H 0.015 -0.704 -2.757", "H 2.376 1.501 0.190", "H 2.032 -1.795 -0.224", "H 1.504 2.021 2.074", "H 2.816 1.257 2.392", "H -0.716 2.963 2.157", "H -0.725 1.569 2.822", "H -1.678 -1.606 -3.936", "H -1.998 -1.244 -2.454", "H -2.096 0.150 -0.822", "H -3.406 0.379 -1.619"], "saddle 1": ["O -1.020 -2.456 1.258", "Si -0.447 -1.004 0.631", "O 0.377 0.025 1.711", "O -0.718 -0.548 -0.997", "N 1.155 -1.677 0.053", "Si 1.633 -1.771 -1.523", "F 3.071 -2.488 -1.626", "F 0.713 -2.639 -2.510", "F 1.867 -0.406 -2.336", "O 1.904 1.956 0.526", "O -2.025 -0.222 1.019", "O -2.032 2.264 0.448", "O -0.173 2.152 -1.100", "H -0.386 -3.180 1.154", "H -0.212 0.557 2.266", "H -1.649 -0.414 -1.227", "H 1.849 -1.922 0.758", "H 1.478 1.199 1.002", "H -0.245 1.190 -1.318", "H -2.397 -0.460 1.881", "H -2.115 1.268 0.726", "H -1.123 2.289 -0.334", "H -2.855 2.506 -0.010", "H 0.665 2.202 -0.543", "H 2.684 1.579 0.091"], "intermediate 1": ["O 0.072 -1.202 -0.313", "Si -0.320 0.227 -1.160", "O -0.752 0.366 -2.786", "O -2.018 -0.039 -0.755", "N 1.492 0.352 -1.532", "Si 2.609 -0.838 -1.290", "F 2.318 -2.266 -1.961", "F 2.976 -1.216 0.226", "F 4.031 -0.415 -1.911", "O -3.017 0.048 1.685", "O -0.305 1.679 -0.240", "O -0.861 1.254 2.247", "O 0.750 -0.747 2.354", "H -0.689 -1.769 -0.117", "H 0.009 0.454 -3.378", "H -2.626 0.447 -1.329", "H 1.821 1.179 -2.030", "H -2.698 -0.068 0.738", "H -3.078 -0.845 2.058", "H 0.565 2.107 -0.238", "H -0.183 0.503 2.418", "H -1.778 0.774 2.163", "H -0.659 1.532 1.280", "H 0.650 -0.983 1.400", "H 1.689 -0.533 2.470"], "saddle 2": ["O -2.711 -0.296 -0.826", "Si -1.455 -0.216 0.285", "O -1.010 1.336 0.785", "O -0.508 -1.560 0.716", "N -0.110 -0.044 -1.154", "Si 0.333 -1.459 -1.967", "F -0.781 -2.590 -2.099", "F 1.607 -2.169 -1.330", "F 0.753 -1.140 -3.476", "O 2.061 0.799 -0.140", "O -2.518 -0.520 1.618", "O 1.069 3.074 0.688", "O 1.966 -0.938 1.822", "H -2.518 -0.075 -1.747", "H -1.495 1.602 1.580", "H -0.938 -2.124 1.378", "H -0.348 0.715 -1.802", "H 1.851 1.726 0.192", "H 1.068 0.430 -0.601", "H 2.587 -1.677 1.731", "H -3.387 -0.103 1.539", "H 2.175 0.202 0.665", "H 0.984 3.738 -0.014", "H 0.220 2.564 0.678", "H 1.104 -1.276 1.478"], "the products' complex": ["O -3.676 0.228 0.118", "Si -2.098 -0.180 -0.040", "O -1.992 -1.766 -0.404", "O -1.580 0.803 -1.239", "N 1.131 0.073 -1.895", "Si 2.237 1.059 -1.118", "F 3.730 0.515 -0.991", "F 1.798 1.348 0.385", "F 2.345 2.459 -1.862", "O -0.453 2.538 1.972", "O 0.609 -2.512 -0.581", "O 0.971 -1.515 1.908", "O -1.240 0.056 1.339", "H -4.186 -0.169 0.840", "H -1.082 -2.149 -0.498", "H -0.654 0.652 -1.542", "H 1.136 0.082 -2.917", "H -1.071 3.238 1.706", "H 0.884 -2.274 0.342", "H 0.907 -3.421 -0.734", "H 1.017 -0.893 -1.548", "H 1.735 -0.923 1.988", "H 0.330 2.675 1.413", "H 0.198 -0.917 1.774", "H -0.997 0.991 1.582"]}, "run_times": ["search by a learned potential (OrbMol-v2) plus a model of solvation (25 atoms): 658 s on 32 vCPUs (Intel Xeon).", "convergence of saddles, with the descents to their ends, by B3LYP-D4 in C-PCM water, in PySCF, 7 runs (25 atoms): 503 to 1,037 s each on 8 vCPUs (AMD EPYC, Intel Xeon).", "relaxation of the lowest candidates by B3LYP-D4 in C-PCM water, in PySCF, 3 runs (25 atoms): 348 to 419 s each on 8 vCPUs (AMD EPYC).", "vibrations by B3LYP-D4 in C-PCM water, in PySCF, 6 runs (13 to 25 atoms): 171 to 980 s each on 16 vCPUs (AMD EPYC, Intel Xeon).", "def2-TZVPD single points in PySCF, in four functionals in SMD water, and in ωB97M-V also in C-PCM and a vacuum, 12 runs (3 to 25 atoms): 18 to 1,333 s each on 4 vCPUs (AMD EPYC, Intel Xeon).", "search by a learned potential (OrbMol-v2) plus a model of solvation, 2 runs (12 to 13 atoms): 114 to 287 s each on 16 vCPUs (AMD EPYC).", "relaxation of the lowest candidates by B3LYP-D4 in C-PCM water, in PySCF, 5 runs (3 to 13 atoms): 17 to 199 s each on 4 vCPUs (AMD EPYC).", "vibrations by B3LYP-D4 in C-PCM water, in PySCF, 4 runs (3 to 12 atoms): 7 to 235 s each on 4 vCPUs (AMD EPYC, Intel Xeon).", "search by a learned potential (OrbMol-v2) plus a model of solvation, 3 runs (3 to 9 atoms): 10 to 208 s each on 4 vCPUs (AMD EPYC)."]}